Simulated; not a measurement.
{"formula": "Li4ZrS4", "space_group": "C2/m", "property": "refractive index and optical absorption", "method": {"name": "r²SCAN by independent particles, moved to HSE06's gap, without excitons, local fields, phonons or spin–orbit coupling", "program": "dft", "known_error": "In our tests on 54 crystals with direct gaps over 1.2 eV, it missed the refractive index measured below the gap by 3% on average, while Abbe numbers were about a quarter too high, and absorption near the edge was often only half the measured."}, "notes": ["The onsets share the error of HSE06's gap. In our tests on 150 semiconductors to which it gave 1 to 4 eV, HSE06 missed the measured gap by 0.3 eV on average, and was up to about 1 eV too narrow in ionic ones.", "Coordinates of k are in the reciprocal axes of the conventional cell.", "The remaining notes are on the crystal's structure and ground state.", "The gap in r²SCAN is typically 20 to 30% too narrow, by our tests."], "caution": "Some of these results are doubtful; see the notes after them.", "structure": {"cell": {"a": 12.435, "b": 3.734, "c": 9.197, "beta": 125.78}, "sites": [["Li", "4i", 0.2074, 0, 0.8168], ["Li", "4i", 0.35, 0, 0.6231], ["Zr", "2a", 0, 0, 0], ["S", "4i", 0.2299, 0, 0.2991], ["S", "4i", 0.4231, 0, 0.1169]], "relaxed_in": "r²SCAN", "starting_structure": "a calculated one from the Alexandria database"}, "values": {"refractive_index_at_long_wavelengths": 2.28, "electronic_permittivity": 5.21, "refractive_index_at_589_nm": 2.54, "refractive_index_at_589_nm_by_polarisation": {"at 6° from c": 2.4, "nearly perpendicular to the bc plane": 2.47, "along b": 2.75}, "birefringence_at_long_wavelengths": 0.12, "birefringence_at_589_nm": 0.349, "abbe_number": null, "onset_of_direct_absorption_at_1_per_μm_eV": 2.15, "onset_above_band_gap_eV": 0.05, "onset_of_direct_absorption_at_10_per_μm_eV": 3.35, "direct_absorption_at_589_nm_per_μm": 0.37, "efficiency_of_an_ideal_solar_cell_0.5_μm_thick_by_direct_absorption_percent": 18.8}, "ground_state": {"method": "r²SCAN", "program": "dft", "energy_above_hull_meV_per_atom": 39, "magnetic_order": "none"}, "notes_on_the_results": {"notes": ["Every transition is moved up by 0.53 eV, which makes the least direct gap 2.10 eV, as in HSE06. That is also its band gap.", "The transition across r²SCAN's least direct gap, at the zone-boundary point k = (1, 0, −0.5), is weak: its Kane energy 2|p|²/m is 0.43 eV, as a mean over polarisations. The first transition at that point whose mean Kane energy is 1 eV or more lies 1.27 eV higher.", "Some polarisation reaches 1 per μm at 2.10 eV, and at 3.51 eV all of them do, a spread of 1.40 eV. The first polarisation lies along b and the last at 51° from c, 90° apart.", "Up to 9 eV, the mean ε₂, smoothed by 0.1 eV, has peaks of 1.1 at 2.6 eV, 7.3 at 4.0 eV, 4.3 at 4.9 eV and 5.6 at 6.4 eV.", "Light of 589 nm lies above the direct gap, so the index there is the real part of a complex one, which we haven't tested and which can change fast with the wavelength. The mean index rises by 0.1718 from 656 to 486 nm, for an Abbe number of 9.0, which doesn't count, since the crystal absorbs at or near those wavelengths.", "Sunlight (AM1.5G) offers 12.5 mA/cm² above the band gap of 2.10 eV, of which a film 500 nm thick on a mirror, with no reflection at its front, absorbs 11.3. With only the radiative loss of a perfect absorber with that gap, a film's efficiency would be 18.8%."]}, "run_times": {"this_property": ["HSE06 single point with band energies (9 atoms, 60 k-points, bands at 2 k-points): 8 s on 16 vCPUs (AMD EPYC).", "r²SCAN single point with independent-particle optics (9 atoms, 108 k-points, 64 bands, k·p interpolation between the k-points): 45 s on 4 vCPUs (Intel Xeon).", "r²SCAN single point with independent-particle optics (9 atoms, 108 k-points, 1 k-point for the optics, 20 empty bands): 7 s on 4 vCPUs (Intel Xeon).", "Together these used 5.6 vCPU-minutes."]}}